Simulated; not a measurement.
{"material": "amorphous C₇₀Si₂₃H₇ at 2.629 g/cm³", "nominal_atomic_percent": {"C": 70.0, "H": 7.0, "Si": 23.0}, "how_its_cells_were_made": "Learned potentials (NEPs) cooled 6 melts of about 105 atoms (starting temperature 3900 to 4000 K) at 35 to 140 K/ps, at the stated density. Of several coolings of each, the amorphous one of lowest energy was annealed by the learned potential PET-MAD. The amorphous ones were 4 from NEP89. VASP, in r²SCAN+rVV10 without spin, then relaxed each glass's atoms at 0 K. Springs hindered gas molecules from forming while it was hot. The density is an input. So fast a quench leaves far more dangling bonds than a real film has, and the composition may really crystallise or unmix.", "cell": "Number 3 of 4. One cell's values scatter about the glass's.", "atoms_in_the_cell": {"C": 74, "H": 8, "Si": 24}, "structure": {"method": "A learned potential's quench, last relaxed in r²SCAN+rVV10 by our DFT code.", "cubic_cell_side_angstrom": 9.974, "positions_angstrom": {"C": [[2.18, 4.83, 3.09], [8.1, 9.44, 2.52], [1.44, 7.25, 1.74], [7.72, 2.8, 2.81], [4.51, 5.42, 3.0], [8.7, 3.91, 2.45], [4.27, 0.42, 2.42], [3.33, 9.42, 2.49], [0.54, 2.9, 3.91], [1.02, 8.67, 2.03], [6.66, 2.2, 7.19], [1.66, 7.27, 0.19], [0.17, 8.56, 8.25], [9.01, 4.23, 6.37], [5.7, 8.19, 0.36], [1.14, 7.78, 7.41], [2.43, 6.11, 5.89], [0.47, 4.41, 5.94], [0.51, 6.48, 7.18], [9.16, 7.48, 8.84], [4.39, 7.83, 0.19], [6.87, 7.15, 0.33], [0.01, 7.26, 3.66], [6.24, 9.52, 0.12], [5.54, 0.28, 3.03], [3.35, 3.84, 9.13], [4.69, 4.24, 9.11], [5.74, 0.81, 9.83], [8.37, 0.54, 9.26], [5.04, 5.52, 9.68], [2.76, 7.06, 2.47], [4.99, 4.02, 3.06], [4.4, 1.32, 0.14], [7.42, 3.81, 9.16], [8.38, 4.86, 1.42], [8.07, 7.26, 1.27], [0.25, 6.39, 2.37], [2.32, 4.75, 9.49], [1.3, 1.96, 9.91], [2.61, 6.12, 9.73], [6.69, 6.2, 3.79], [4.95, 7.82, 3.28], [2.14, 9.61, 1.66], [3.16, 5.75, 2.76], [9.33, 6.27, 8.0], [7.72, 7.89, 9.12], [3.62, 8.08, 2.85], [1.48, 1.94, 3.22], [8.86, 7.12, 4.65], [3.47, 5.23, 5.71], [7.18, 4.61, 0.5], [8.89, 6.2, 1.57], [1.12, 5.6, 6.28], [0.74, 8.41, 3.51], [9.93, 8.93, 0.91], [7.69, 9.27, 9.86], [7.61, 7.21, 3.81], [9.68, 1.37, 6.58], [7.49, 9.41, 6.68], [3.89, 1.38, 1.41], [0.33, 8.01, 9.69], [5.39, 6.45, 3.3], [7.27, 8.64, 3.49], [4.49, 3.07, 3.94], [0.81, 5.06, 2.86], [1.2, 3.38, 5.21], [0.11, 1.51, 3.67], [7.4, 2.4, 4.28], [3.99, 6.47, 9.87], [5.85, 8.87, 3.38], [6.35, 5.78, 0.15], [9.92, 4.01, 3.12], [1.42, 9.12, 4.64], [8.47, 8.7, 1.29]], "H": [[2.18, 9.78, 4.22], [2.28, 1.61, 3.9], [4.01, 7.97, 8.05], [2.62, 9.53, 8.76], [6.37, 0.6, 2.36], [7.01, 5.18, 4.02], [1.34, 3.21, 7.76], [1.99, 7.52, 8.08]], "Si": [[8.25, 8.95, 5.09], [8.15, 2.58, 5.95], [5.13, 5.67, 6.36], [0.03, 0.34, 5.05], [8.3, 6.11, 6.22], [2.06, 1.52, 1.56], [0.85, 3.67, 9.39], [1.38, 2.12, 6.61], [7.11, 1.87, 8.99], [4.67, 7.99, 6.72], [2.89, 3.89, 4.56], [9.79, 0.83, 0.41], [6.87, 7.82, 7.4], [6.24, 3.47, 1.81], [5.86, 0.62, 6.46], [9.03, 0.03, 7.65], [8.96, 4.43, 8.31], [2.34, 8.18, 6.01], [3.07, 1.98, 8.94], [3.22, 0.67, 6.92], [2.81, 8.79, 0.08], [6.0, 3.86, 7.84], [5.73, 1.66, 4.38], [8.73, 1.21, 2.46]]}}, "density": {"method": "It's an input.", "g_per_cm3": 2.63}, "pressure": {"method": "The static pressure at that density, in r²SCAN+rVV10 by our DFT code.", "known_error": "It was within 1.5 GPa of VASP's in 19 films. It depends on the quench, and isn't a prediction of a deposited film's stress.", "gpa": 2.7}, "thermal_conductivity": {"method": "Calculated by the harmonic theory of Allen and Feldman, in r²SCAN+rVV10 without spin, by our plane-wave PAW DFT code. That relaxed the cell's atoms again at its volume, to 0.003 eV/Å, and found its force constants by perturbation theory, at 500 eV and the k-point (¼, ¼, ¼). They were interpolated to 4×4×4 wavevectors. The long-ranged forces of the Born charges are left out in this cell, where the filled and empty levels at that k-point, which may be a defect's, lie within 0.5 eV, and the levels there are smeared by 0.05 eV. A mode's diffusivity sums its couplings to the others by the heat flux, and we gave that sum's delta function a Gaussian's standard deviation of 2.2 meV, which is four spacings of the lower half of the modes. The modes have Bose–Einstein statistics, and the structure is frozen at every temperature. Anharmonicity, the long free paths of sound waves, any electrons' heat and a film's interfaces are left out.", "known_error": "It failed its check, and can read far too low. For 17 films of silicon nitride, silicon and carbon at room temperature, it gave a median 0.7 of the measured value, and 0.4 to 1.0 for eight in ten. It told them apart no better than one constant does. Hydrogenated silicon came out at a third of the measured value, and a bulk diamond-like carbon at under a tenth. Three carbon films read 0.8 to 1.5 at room temperature, and 0.4 to 0.9 at 100 K.", "cautions": ["Some of these results are doubtful; see the notes after them."], "at_300_k_w_per_m_k": 1.14, "along_x_y_and_z_at_300_k_w_per_m_k": [1.42, 1.17, 0.828], "by_temperature_w_per_m_k": {"100 K": 0.407, "150 K": 0.661, "200 K": 0.863, "250 K": 1.02, "300 K": 1.14, "400 K": 1.3, "500 K": 1.4, "600 K": 1.47}, "notes_on_the_results": {"cautions": ["In this cell, halving or doubling the Gaussian changes the value at 100 K by 16%."]}}, "notes_on_the_results": {"remarks": ["2 of the 6 melts ended with crystallites or stacked layers, and are left out."]}, "run_times": ["r²SCAN+rVV10 relaxation, perturbation theory and Allen–Feldman sums in our DFT code (106 atoms): 421 s on 16 vCPUs (AMD EPYC)."]}